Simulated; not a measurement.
{"formula": "NaAm(CO3)2", "space_group": "Pmc2_1", "property": "relaxed structure and formation energy", "method": {"name": "r²SCAN", "program": "dft", "known_error": "On compounds of Pa to Cm in our tests, with or without rVV10, it missed over 50 measured formation enthalpies by 0.07 to 0.08 eV per atom and 147 volumes by 2.2% on average."}, "notes": ["DFT took every step of the relaxation. No distortion of lower symmetry was looked for, except any that an order of spins or orbitals brings, so the crystal may be unstable against one.", "The values with spin–orbit coupling rest on a further run, with no atom moved and the spins started along c. All the others leave it out. With Pa to Cm we haven't tested the coupling's effect on the formation energy against measurement, and it can differ much between functionals and between programs.", "The hull is built from a list of measured and predicted phases of these elements, in the same method. Most of those were relaxed by a learned potential and then loosely by DFT, which in a few left the potential's cell as it was.", "In our tests the cohesive energies of Th to Cm missed by up to 1 eV per atom.", "The density takes Am's mass number as 243.", "A label such as C1 counts that element's sites, in the structure's order.", "Our list of phases has no other structure of this formula, so none was compared.", "Nearly all the compounds of Am from which the hull is built are copies of like elements' compounds, so a missing competing phase is likelier than usual.", "A partly filled 5f shell has several states in r²SCAN, and a calculation can end in one that is up to 0.1 eV per atom above the lowest, with another gap and another ranking of the magnetic orders. In our tests against measurement, r²SCAN bound trivalent americium too weakly, by about 0.8 eV for each Am atom, and tetravalent by 0.4. So it can make americium divalent where it really isn't.", "The moments on americium are the spins alone, without the orbital moment. In trivalent americium, the usual kind, the orbital moment cancels the spin, so americium may really have no moment.", "Americium has no stable isotope, so this crystal is radioactive.", "Its gap is called direct or indirect in the zone of the magnetic cell, which is twice as large as the crystal's primitive cell and folds its bands. r²SCAN puts the filled 5f levels of americium too high and the empty ones too low, so the real gap may be much wider than r²SCAN's, as it was by 1.5 to 2 eV in our tests of three dioxides.", "With spin–orbit coupling a gap in r²SCAN is usually too narrow, so it needn't be nearer the real one than the gap without.", "r²SCAN can choose the wrong magnetic order, or give one to a crystal that really has none."], "caution": "Some of these results are doubtful; see the notes after them.", "structure": {"cell": {"a": 5.119, "b": 6.366, "c": 7.08}, "sites": [["Na", "2a", 0, 0.0275, 0], ["Am", "2b", 0.5, 0.3625, 0.3068], ["C", "2a", 0, 0.4711, 0.9694], ["C", "2b", 0.5, 0.081, 0.7172], ["O", "2a", 0, 0.3483, 0.3892], ["O", "2b", 0.5, 0.2649, 0.6435], ["O", "4c", 0.2204, 0.3814, 0.0031], ["O", "4c", 0.2875, 0.0181, 0.253]], "relaxed_in": "r²SCAN", "before_relaxation": {"source": "a guess, made by putting other elements into another crystal's structure, with its cell estimated from like compounds, by learned potentials and a fit to DFT's volumes", "space_group": "Pmc2_1", "cell": {"a": 5.085, "b": 6.345, "c": 7.03}, "sites": [["Na", "2a", 0, 0.0282, 0], ["Am", "2b", 0.5, 0.364, 0.3076], ["C", "2a", 0, 0.4704, 0.9733], ["C", "2b", 0.5, 0.0834, 0.7169], ["O", "2a", 0, 0.3494, 0.3898], ["O", "2b", 0.5, 0.2689, 0.6414], ["O", "4c", 0.2225, 0.3802, 0.0083], ["O", "4c", 0.2854, 0.0152, 0.2533]]}}, "values": {"formation_energy_eV_per_atom": -2.138, "energy_above_hull_meV_per_atom": 0, "cohesive_energy_eV_per_atom": 5.7, "band_gap_eV": 0.6, "gap_is_direct": false, "least_direct_gap_eV": 0.69, "density_g_per_cm3": 5.56, "volume_Å3_per_atom": 11.54, "magnetic_order": "antiferromagnetic", "kind_of_order_is_decided_in_this_method": true, "net_moment_μB_per_formula_unit": 0.0, "formation_energy_with_spin_orbit_eV_per_atom": -2.152, "band_gap_with_spin_orbit_eV": 0.46, "dimensions_of_bonding": 3, "is_polar": true, "nearest_neighbours_Å": {"C–O": 1.28, "Na–O": 2.3, "Am–O": 2.46}, "neighbours": {"Na": "7 O (2 at 2.30, 2 at 2.32 and 3 at 2.52 Å)", "Am": "10 O at 2.46 to 2.64 Å", "C1 and C2": "3 O at 1.28 to 1.29 Å", "O1 and O3": "1 C at 1.28 to 1.29 Å, 1 Na at 2.52 Å and 2 Am at 2.58 to 2.63 Å", "O2": "1 C at 1.28 Å and 2 Am at 2.46 and 2.64 Å", "O4": "1 C at 1.28 Å, 2 Na at 2.30 and 2.32 Å and 1 Am at 2.48 Å"}, "shortest_distances_of_other_pairs_Å": {"Am–C": 2.89, "Na–Na": 3.56, "Na–Am": 3.82, "Am–Am": 3.95}, "lowest_mixture_of_other_formulas": [{"formula": "Na3Am(CO3)3", "space_group": "Ama2", "share_of_atoms": 0.533, "formation_energy_eV_per_atom": -2.046, "structure_is_by_analogy": true}, {"formula": "Am2O2(CO3)", "space_group": "Cmcm", "share_of_atoms": 0.267, "formation_energy_eV_per_atom": -2.68, "structure_is_by_analogy": true}, {"formula": "CO2", "space_group": "Pa-3", "share_of_atoms": 0.2, "formation_energy_eV_per_atom": -1.365, "structure_is_from": "the Materials Project"}], "energy_above_that_mixture_meV_per_atom": -59}, "notes_on_the_results": {"notes": ["Through its 7 O, Na shares edges with 2 Na, 4 Am and 1 C, and corners with 2 Am and 5 C. Through its 10 O, Am shares faces with 2 Am, edges with 4 Na and 3 C, and corners with 2 Na, 2 Am and 4 C. Through its 3 O, C1 shares edges with 1 Na and 2 Am, and corners with 1 Na and 2 Am. Through its 3 O, C2 shares an edge with 1 Am, and corners with 4 Na and 2 Am.", "The formation energy is relative to bcc Na, distorted double hcp Am (antiferromagnetic in r²SCAN, unlike the real metal), graphite and O₂ molecules.", "The relaxed crystal is itself among the listed phases, one built by analogy with a form of NaSmC₂O₆.", "Spin–orbit coupling changes the gap by at most a third, and on average narrows the direct gaps by under a third of the least one, so the bands are taken not to be inverted by it. Its band edges weren't searched for again with spin–orbit coupling, so its gap with that may be too wide."]}, "run_times": {"relaxation_and_ground_state": ["r²SCAN single point, 5 runs (20 atoms, spin-polarised): from 81 s (48 k-points) to 2.0 min (96 k-points, light settings) on 4 vCPUs (Intel Xeon), summing to 8.6 min.", "r²SCAN single point, 14 runs (spin-polarised): from 18 s (40 atoms, 40 k-points, light settings) to 87 s (40 atoms, 80 k-points) on 16 vCPUs, summing to 9.6 min.", "r²SCAN relaxation (20 atoms, 72 k-points, spin-polarised, 9 steps): 3.0 min on 16 vCPUs (Intel Xeon).", "r²SCAN single point with band energies, 3 runs (40 atoms, spin-polarised): from 1.9 min (80 k-points, bands at 32 k-points) to 4.0 min (80 k-points, bands at 85 k-points) on 16 vCPUs, summing to 8.2 min.", "r²SCAN+SOC single point with band energies (40 atoms, 24 k-points, bands at 13 k-points): 8.3 min on 16 vCPUs (Intel Xeon).", "Together these used 8.3 vCPU-hours."]}}